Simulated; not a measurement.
{"formula": "RbHoSe4", "space_group": "P4/nbm", "property": "band gap", "method": {"name": "HSE06, without phonons or spin–orbit coupling", "program": "our DFT code", "known_error": "In our tests on six semiconductors with 4f electrons in the core, HSE06's gap was narrower than the measured one, mostly an edge of absorption, by 0.35 eV on average and by up to 0.6."}, "notes": ["HSE06's band edges were sought on its k-mesh, at points where the ground state's bands lie at or near their edges, and where its own levels pointed to a narrower gap. So a place that symmetry doesn't fix is usually taken from those bands, and is only rough.", "Real 4f levels can lie within the gap, and absorb light below it.", "Coordinates of k are in the reciprocal axes of the conventional cell.", "The remaining notes are on the crystal's structure and ground state.", "Ho is calculated as trivalent, with its 4f electrons held in the core, so their moment and levels are left out. Its PAW file is pslibrary's, regenerated with an added f projector that was set by agreement with VASP."], "values": {"band_gap_eV": 1.21, "gap_type": "indirect", "valence_top_at": "Γ", "conduction_bottom_at": "near k = (0.28, 0.28, 0.01)", "least_direct_gap_eV": 2.09, "least_direct_gap_at": "Γ"}, "structure": {"origin_choice": 2, "cell": {"a": 6.227, "c": 8.477}, "sites": [["Rb", "2a", 0.25, 0.25, 0], ["Ho", "2b", 0.25, 0.25, 0.5], ["Se", "8m", 0.1136, 0.8864, 0.3005]], "relaxed_in": "r²SCAN+rVV10", "starting_structure": "a calculated one, made by putting other elements into a structure from the Materials Project or the Crystallography Open Database and relaxing it with the learned potential PET-OMat"}, "ground_state": {"method": "r²SCAN+rVV10", "program": "our DFT code", "energy_above_hull_meV_per_atom": 0, "band_gap_eV": 0.72, "magnetic_order_without_4f_moments": "none"}, "run_times": {"this_property": ["Our DFT code, HSE06 single point with band energies (12 atoms, 54 k-points, bands at 6 k-points): 4.4 min on 16 vCPUs (Intel Xeon)."]}}